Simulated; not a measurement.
{"formula": "GeSi7", "space_group": "P-43m", "property": "Bader charges", "method": {"name": "r²SCAN, with Bader's analysis of the density", "program": "our DFT code", "known_error": "In our tests on over 100 crystals, our DFT code's and VASP's mean charges of an element differed by 0.01 e in the median, and by about 0.3 e at most, in perchlorates, where our DFT code's match a calculation with all the electrons."}, "notes": ["Sites are numbered by element in the order of the structure's list, and are given only where an element's atoms differ by 0.05 e or more.", "A Bader charge is not an oxidation state: in a salt it's usually smaller, and in an alloy it also counts how the atoms share the space.", "Our own script averages the atoms' charges, and gives any maximum of the density on a bond between two like atoms of a non-metal or metalloid to those atoms."], "values": {"mean_charges_e": {"Ge": -0.4, "Si": 0.06}, "charges_of_unlike_sites_e": {"Si1": 0.02, "Si2": 0.08}, "mean_basin_volumes_Å3": {"Ge": 23.1, "Si": 20.1}}, "structure": {"cell": {"a": 5.469}, "sites": [["Ge", "1a", 0, 0, 0], ["Si", "3c", 0, 0.5, 0.5], ["Si", "4e", 0.2524, 0.2524, 0.2524]], "relaxed_in": "r²SCAN", "starting_structure": "a calculated one from the Materials Project"}, "ground_state": {"method": "r²SCAN", "program": "our DFT code", "energy_above_hull_meV_per_atom": 4, "magnetic_order": "none"}, "notes_on_the_results": {"notes": ["The remaining notes are on the crystal's structure and ground state.", "At its size, the gap in r²SCAN is typically 20 to 40% too narrow, by our tests, and can be under half the real one."]}, "run_times": {"this_property": ["Our DFT code, r²SCAN single point with Bader charges (8 atoms, 256 k-points): 5 s on 4 vCPUs (AMD EPYC)."]}}